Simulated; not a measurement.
{"what": "The least recoil energy that knocks SiF₂ off a surface, as in sputtering and in the ion step of plasma atomic layer etching", "surface": "Si₀.₅Ge₀.₅(100)-(2×1), with one H on each dimer atom, then modified (H replaced by F: 6 in the cell, or 4.9 per nm²)", "kick": "It's given to the group SiF₂, led by its Si, along the outward normal. All its atoms get the same velocity, whereas a real collision usually hits one. Of a recoil of the Si alone, only 43% would be the motion of the group as a whole, so its threshold could be quite different.", "series": "Other records change the material, its ending, the modifier, its coverage, the kicked atoms or the angle.", "method": "Born–Oppenheimer molecular dynamics in plane-wave PAW DFT, with r²SCAN in VASP, a cutoff of 400 eV and no dipole correction. It has a shifted 2×2 mesh, Gaussian smearing of 0.08 eV, whose free energy it follows, and the PAW files F, Ge, H and Si.", "search": "The kicked atoms are given one common velocity, and the rest start still, at 0 K. Velocity Verlet moves them on VASP's forces, with no thermostat and a time step that keeps each move under about 0.1 Å. As bonds stretch, the electrons are solved again from spin-polarised starts, and a lower state is taken. A trial near the threshold then goes back to about where that state became the lower. The energy that it still gains is added to the outward motion of the kicked atoms and their ligands. A trial ends once the leading atom has turned back, or has come clear, with whatever it carries, by 2.5 Å more than the covalent radii's sum and at least 4 Å, or by 0.8 Å less once it's over the whole slab and pulled by under 0.2 eV/Å. One that does neither in 1.6 ps or 700 steps, or that nears the slab's next image, counts as not leaving. One that is clear counts as leaving if it has energy to spare. That is its kinetic energy along the normal, less the binding that remains and the numerical drift of the total energy, of which a hot molecule, or one with atoms that weren't kicked, is charged only its rise's share. The binding comes from the slab and the fragment calculated apart, each neutral and as it stands. Kicks are tried until one that takes it off and one that doesn't lie within 6%. That assumes that a stronger kick never does less, which can fail where the atom runs into others or can take them with it. Where that seemed likely, a weaker kick was tried too.", "limits": "This is one site and one direction, and counts only the first flight. What leaves is taken to be neutral, and the electrons stay in their lowest state that was found. Their total spin is free to change, which a real flight may be too quick for, and would then cost more. There are no vibrations, which would spread the threshold, and no spin–orbit coupling, which would lower it for a heavy open-shell atom. It isn't the ion energy at which sputtering begins, since an ion passes on only part of its energy, and that has to be turned outwards.", "check_against_measurements": "Three thresholds in r²SCAN were checked against electron-beam damage. A threshold's largest part is the energy to free an atom, which was checked by 24 elements' cohesive energies, without zero-point or spin–orbit terms. In r²SCAN those are a mean of 0.36 eV (6%) off, and the differences between elements 0.51 eV (25%), of which 94% have the right sign. The three thresholds meet the marks that were set beforehand, and those differences miss theirs, of 20%. Neither check has a surface of this sort, so it's unchecked.", "slab": "F₆Ge₂₈H₁₈Si₂₈, over 122 Å². The slab was cut from the bulk crystal, with 7 atomic layers and an H-capped back. The lowest 2 layers and their H are held. Of the surface before its modification: The alloy is one random arrangement, with each layer half Ge and every dimer Si–Ge, whereas Ge gathers at a real face. The modified layer is the lowest, in r²SCAN+rVV10 in our DFT code, of those that learned potentials proposed after 7,932 trial structures. A plasma leaves a layer that is less ordered, and often thicker. Its lattice is r²SCAN+rVV10's, from our DFT code. Its free atoms were relaxed in r²SCAN in VASP, to a largest force of 0.04 eV/Å.", "threshold_in_r²SCAN": {"eV": 5.36, "between_eV": [5.215, 5.502], "found": "as the middle of those two kicks, to within 2.7%", "the_Si_leaves_just_above_it_as": "SiF₂", "ratio_to_the_frozen_removal_energy": 1.44}, "the_kicked_atoms": {"about": "In r²SCAN, before the kick. Bonds are judged by distance, up to 1.25 times the covalent radii's sum, but none is counted between a compound's cations, and only one for an H on a non-metal. Bader's charges scatter by about 0.1 e between like atoms, and divide a bond between the host's own atoms unreliably.", "kicked_mass_Da": 66.1, "depth_of_the_Si_under_the_highest_atom_Å": 3.01, "bonds_to_the_rest_Å": {"Si–Si": [2.34, 2.35]}, "bonds_within_the_group_Å": {"Si–F": [1.61, 1.61]}, "Bader_charges_e": {"the_kicked_Si": 1.41, "the_whole_group": -0.3, "mean_of_the_atoms_that_hold_it": {"Si": 0.21}}, "the_slab's_gap_on_these_k_points_eV": 0.64}, "frozen_removal_energy": {"about": "The energy to take the kicked atoms far away with every atom frozen, theirs and the slab's, as single points on the r²SCAN structure. The slab and the free atoms are each neutral, and each the lowest that a few starting spins led to. The other methods start from r²SCAN's electronic states, and only rVV10 has long-range dispersion. Nothing relaxes, so it's more than a desorption energy.", "eV": {"r²SCAN": 3.72, "r²SCAN+rVV10": 3.95, "PBEsol": 3.5, "RPBE": 2.87, "HSE06": 3.61}, "the_methods": "agree that it costs energy", "spread_eV": 1.08, "spread_%_of_r²SCAN's": 29.0, "moments_in_r²SCAN_μB": {"free SiF₂": 0, "the slab that is left": 0.0}}, "trials_in_r²SCAN": [{"kick_eV": 5.215, "outcome": "the Si turned back", "after_fs": 123, "steps_calculated": 82, "highest_rise_of_the_group's_centre_Å": 1.89, "gained_by_changes_of_spin_state_eV": 0.01, "drift_of_the_total_energy_%_of_the_kick": 1.7}, {"kick_eV": 5.502, "outcome": "SiF₂ leaves", "after_fs": 675, "steps_calculated": 450, "highest_rise_of_the_group's_centre_Å": 4.64, "kinetic_energy_along_the_normal_eV": 0.12, "binding_that_remains_eV": 0.03, "spare_eV": 0.08, "gained_by_changes_of_spin_state_eV": 0.07, "drift_of_the_total_energy_%_of_the_kick": 2.5}], "the_slowest_flight_that_left": {"about": "In r²SCAN, after the kick of 5.502 eV. The rise, the kinetic energy and the pull are along the normal, for the centre of mass of the kicked atoms with any ligands that hung on them, less any that have broken away. Their moment is that within the PAW spheres, which hold only part of it.", "columns": ["fs", "rise_Å", "kinetic_energy_eV", "the_cell's_potential_energy_eV", "pull_back_eV_per_Å", "moment_μB"], "rows": [[13.3, 0.52, 4.68, 0.79, 2.76, 0.0], [28.3, 1.02, 3.05, 2.08, 3.49, 0.0], [47.8, 1.51, 1.42, 3.52, 3.09, 0.0], [89.8, 2.01, 0.09, 4.85, 1.52, 0.0], [269.8, 2.5, 0.06, 4.6, -0.13, 0.0], [383.8, 3.01, 0.07, 4.18, -0.12, 0.0], [488.8, 3.5, 0.1, 4.32, -0.08, 0.0], [572.8, 4.0, 0.14, 4.18, -0.02, 0.0], [652.3, 4.5, 0.13, 4.44, 0.07, 0.0]], "hardest_pull_eV_per_Å": 3.5, "at_a_rise_of_Å": 0.98, "as_SiF₂_comes_clear": {"angle_from_the_normal_deg": 12, "kinetic_energy_of_its_sideways_motion_eV": 0.01, "kinetic_energy_of_its_rotation_and_vibration_eV": 0.21, "kinetic_energy_of_the_slab_eV": 0.97, "largest_move_of_an_atom_of_the_slab_Å": 0.63}}, "tests_of_the_method": {"The frozen removal energy in r²SCAN on a Γ-centred 3×3 mesh": {"eV": 3.71, "difference_eV": -0.01, "difference_%": -0.2}}, "structure": {"about": "In Å, with atoms counted from 0.", "cell": [[11.067, 0.0, 0.0], [0.0, 11.067, 0.0], [0.0, 0.0, 26.1]], "symbols": ["Si", "Si", "Ge", "Si", "Ge", "Si", "Ge", "Ge", "Ge", "Si", "Ge", "Si", "Si", "Si", "Ge", "Ge", "H", "H", "H", "H", "H", "H", "H", "H", "H", "H", "H", "H", "H", "H", "H", "H", "Si", "Ge", "Ge", "Si", "Ge", "Si", "Si", "Ge", "Si", "Ge", "Si", "Ge", "Si", "Ge", "Ge", "Si", "Ge", "Si", "Si", "Ge", "Si", "Ge", "Ge", "Si", "Si", "Si", "Ge", "Ge", "Si", "Si", "Ge", "Si", "Ge", "Ge", "Si", "H", "F", "F", "Si", "Ge", "Ge", "Si", "Ge", "H", "F", "F", "F", "F"], "positions": [[8.3, 5.533, 2.959], [0.0, 8.3, 2.959], [8.3, 0.0, 2.959], [0.0, 2.767, 2.959], [2.767, 5.533, 2.959], [5.533, 8.3, 2.959], [2.767, 0.0, 2.959], [5.533, 2.767, 2.959], [9.683, 4.15, 4.343], [1.383, 6.917, 4.343], [9.683, 9.683, 4.343], [1.383, 1.383, 4.343], [4.15, 4.15, 4.343], [6.917, 6.917, 4.343], [4.15, 9.683, 4.343], [6.917, 1.383, 4.343], [7.483, 4.721, 2.046], [9.133, 6.326, 2.044], [0.831, 9.102, 2.049], [10.237, 7.505, 2.044], [7.467, 10.225, 2.018], [9.121, 0.841, 2.006], [10.257, 1.954, 2.036], [0.807, 3.582, 2.037], [3.584, 6.371, 2.0], [1.93, 4.685, 2.029], [6.342, 9.119, 2.042], [4.724, 7.488, 2.036], [1.928, 10.234, 2.017], [3.598, 0.842, 2.015], [6.372, 3.599, 2.017], [4.704, 1.916, 2.021], [0.046, 5.542, 5.712], [2.773, 8.255, 5.745], [11.052, 0.049, 5.757], [2.721, 2.808, 5.693], [5.568, 5.502, 5.715], [8.261, 8.301, 5.709], [5.536, 11.046, 5.722], [8.334, 2.739, 5.794], [1.368, 4.176, 7.129], [4.212, 6.882, 7.198], [1.383, 9.685, 7.023], [4.096, 1.358, 7.026], [6.952, 4.15, 7.107], [9.68, 6.92, 7.049], [6.879, 9.668, 7.177], [9.7, 1.4, 7.238], [2.754, 5.531, 8.63], [5.542, 8.26, 8.66], [2.711, 10.987, 8.386], [5.524, 2.75, 8.401], [8.29, 5.562, 8.418], [11.073, 8.388, 8.469], [8.3, 11.057, 8.64], [0.029, 2.813, 8.533], [7.054, 6.886, 9.924], [3.879, 9.523, 9.825], [6.764, 1.374, 9.986], [-0.469, 6.509, 10.781], [9.653, 9.601, 9.986], [6.077, 5.098, 11.138], [8.668, 7.944, 11.497], [4.816, 0.303, 11.112], [7.77, 3.324, 11.213], [1.772, 7.388, 9.982], [0.032, 11.06, 11.103], [5.714, 5.472, 12.533], [1.005, 10.233, 12.083], [5.212, -0.048, 12.635], [13.436, 2.819, 13.23], [4.229, 4.084, 9.972], [9.698, 4.27, 9.903], [1.41, 1.332, 9.757], [3.197, 2.159, 11.127], [8.162, 2.985, 12.663], [-0.809, 12.054, 12.053], [12.798, 1.65, 14.084], [14.561, 3.496, 14.118], [12.296, 3.915, 13.043]], "held_atoms": [0, 1, 2, 3, 4, 5, 6, 7, 8, 9, 10, 11, 12, 13, 14, 15, 16, 17, 18, 19, 20, 21, 22, 23, 24, 25, 26, 27, 28, 29, 30, 31], "kicked_atoms": [66, 68, 76], "direction_of_the_kick": [0, 0, 1], "moves_of_over_0.2_Å_by_the_end_of_the_trial_at_5.502_eV": {"Ge 59": [0.19, -0.09, 0.08], "Si 60": [0.4, 0.31, -0.03], "Ge 62": [0.39, 0.24, 0.18], "Ge 64": [-0.21, -0.02, 0.05], "Si 66": [-1.3, -1.58, 5.41], "F 68": [-2.09, 0.31, 3.22], "F 69": [-0.32, 0.06, 0.07], "Si 70": [0.07, -0.31, 0.07], "Ge 71": [-0.21, -0.05, 0.22], "Si 73": [-0.44, -0.45, -0.08], "Ge 74": [-0.38, -0.24, -0.06], "H 75": [-0.22, 0.05, 0.07], "F 76": [-2.0, -2.35, 4.92], "F 77": [0.3, -0.31, 0.22], "F 78": [0.26, -0.29, -0.27], "F 79": [0.06, -0.32, 0.4]}}, "run_times": ["r²SCAN relaxation in VASP (80 atoms): 1,221 s on 32 vCPUs (AMD EPYC).", "single point in VASP (r²SCAN), 5 runs (77 to 80 atoms): 83 to 1,271 s each on 32 vCPUs (AMD EPYC, Intel Xeon).", "single points of a free atom or molecule in VASP, in several spin states (r²SCAN), 2 runs (3 atoms): 46 to 59 s each on 16 vCPUs (AMD EPYC, Intel Xeon).", "a leg of a r²SCAN trajectory in VASP, 7 runs (80 atoms): 4,105 to 5,084 s each on 32 vCPUs (AMD EPYC, Intel Xeon).", "single points in VASP (r²SCAN, r²SCAN+rVV10, PBEsol, RPBE), 2 runs (77 to 80 atoms): 199 to 589 s each on 32 vCPUs (AMD EPYC, Intel Xeon).", "single points of a free atom or molecule in VASP, in several spin states (r²SCAN, r²SCAN+rVV10, PBEsol, RPBE) (3 atoms): 70 s on 16 vCPUs (AMD EPYC).", "r²SCAN single point in VASP, with Bader's charges by critic2 (80 atoms): 146 s on 32 vCPUs (AMD EPYC).", "single points in VASP (r²SCAN, HSE06), 2 runs (77 to 80 atoms): 1,131 to 1,509 s each on 32 vCPUs (AMD EPYC, Intel Xeon).", "single points of a free atom or molecule in VASP, in several spin states (r²SCAN, HSE06) (3 atoms): 97 s on 16 vCPUs (AMD EPYC)."]}